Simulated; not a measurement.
{"formula": "Zn4SeS3", "space_group": "P-43m", "property": "a dopant's or impurity's charge states, levels and formation energy", "of": {"defect": "La on Zn's site"}, "series": ["Guests on Zn's site in Zn4SeS3 (P-43m)", "La on Zn's site in different crystals"], "results": {"r²SCAN": {"method": {"name": "r²SCAN supercell at one k-point, searched from several starting structures in PBEsol, corrected for its size, and set against HSE06's band edges, with the energies of the states that are stable or nearly so from a larger supercell of 96 atoms", "program": "VASP 6.6.1 for the supercells and the alignment of the band edges, and our DFT code for the host's permittivities, gap in HSE06 and competing phases, with our own scripts for the search, the relaxations and the size correction", "known_error": "As it's run here, 16 levels of single donors were 0.12 eV from measured ones on average, or 39% of their mean depth. It gave no value for 4 more, which may be the harder ones. The tests of the method as it's run here weren't blind: the calculation, and our rules for which values count, were refined after results on those cases had been seen, though nothing was fitted to them. With earlier builds and no larger supercell, a blind test missed our pass mark on 20 donors, whose depths were 0.15 eV from measured ones on average (75% of the mean depth). Formation energies were checked only for 8 interstitial 3d metals in Si, and were 0.43 eV (16%) from measured ones on average, and mostly too low.", "formation_energies": "They are VASP's, all raised by 0.04 eV, which is our DFT code's difference from it on single points at a charge of +1, each with its own elements. That is because VASP's PAW files here are lighter."}, "values": {"host_band_gap_in_HSE06_eV": 3.03, "stable_charges": [1, 0], "transition_levels": [{"charges": "+1/0", "rests_on": "a hydrogen-like model with r²SCAN's band mass", "above_valence_band_eV": 3.0, "below_conduction_band_eV": 0.03, "kind": "shallow donor"}], "formation_energy_with_fermi_level_at_valence_band_top_eV": {"+1": 0.17, "0": 3.17, "-1": 6.28}, "formation_energy_with_fermi_level_in_mid_gap_eV": 1.68, "growth_for_these_energies": {"favours_the_defect": "most", "chemical_potentials_from_elements_at_0_K_eV": {"La": -3.35, "Zn": -0.01}, "in_equilibrium_with": ["the phases into which the crystal would decompose, in its place", "solid LaZn₁₃ from the Materials Project", "solid ZnSe from the Materials Project", "solid ZnS from the Materials Project", "solid La₂SeS₂ from our own calculations"]}}, "bader_charges": {"method": "Bader's partition of r²SCAN's density in our DFT code, on VASP's structures and spins, in units of e. They are usually much smaller than formal charges.", "by_the_cell's_charge": {"+1": {"guest": 1.89, "atom_that_it_replaces": 0.93, "nearest_neighbours": [{"element": "Se", "count": 1, "mean_charge": -0.93, "in_the_perfect_crystal": -0.84}, {"element": "S", "count": 3, "mean_charge": -1.05, "in_the_perfect_crystal": -0.97}]}}}, "second_code": {"method": "Our DFT code repeated the stable states in r²SCAN as single points on VASP's structures and spins, with its own PAW files and its own energies of the elements. It then searched each for a lower electronic state, with the spin free and the atoms held. The structures, the band edges, any change in a larger supercell and any hydrogen-like estimate are taken from the first calculation, so those aren't checked.", "formation_energy_from_the_elements_in_mid_gap": {"VASP_eV": -1.69, "dft_eV": -1.65, "difference_as_percent": 2.3}, "search_by_charge": {"+1": "It found no state more than 0.05 eV lower."}}}, "HSE06": {"method": {"name": "HSE06 supercell at one k-point, with the atoms relaxed from where r²SCAN left them after a search in PBEsol, and corrected for its size, with r²SCAN's changes of energy in a larger supercell of 96 atoms", "program": "Our DFT code, after the semilocal runs in VASP 6.6.1, with our own scripts for the search, the relaxations and the size correction", "known_error": "As it's run here, 19 levels of single donors were 0.10 eV from measured ones on average, or 32% of their mean depth. It gave no value for 1 more, which may be the harder ones. The tests of the method as it's run here weren't blind: the calculation, and our rules for which values count, were refined after results on those cases had been seen, though nothing was fitted to them. With an earlier build of VASP, no larger supercell and the atoms held, a blind test missed our pass mark on 20 donors, whose depths were 0.13 eV from measured ones on average (59% of the mean depth)."}, "values": {"host_band_gap_eV": 3.03, "stable_charges": [1, 0], "transition_levels": [{"charges": "+1/0", "rests_on": "a hydrogen-like model with r²SCAN's band mass", "above_valence_band_eV": 3.0, "below_conduction_band_eV": 0.03, "kind": "shallow donor"}]}}, "DD-RSH-CAM": {"method": {"name": "DD-RSH-CAM supercell at one k-point, with the atoms relaxed from where r²SCAN left them after a search in PBEsol, and corrected for its size, with r²SCAN's changes of energy in a larger supercell of 96 atoms", "program": "Our DFT code, after the semilocal runs in VASP 6.6.1, with our own scripts for the search, the relaxations and the size correction", "known_error": "As it's run here, 20 levels of single donors were 0.15 eV from measured ones on average, or 50% of their mean depth, and mostly too deep. The tests of the method as it's run here weren't blind: the calculation, and our rules for which values count, were refined after results on those cases had been seen, though nothing was fitted to them. With an earlier build of VASP, no larger supercell and the atoms held, a blind test missed our pass mark on 17 donors, whose depths were 0.19 eV from measured ones on average (79% of the mean depth)."}, "values": {"host_band_gap_eV": 3.71, "stable_charges": [1, -1], "further_charges_may_be_stable": true, "transition_levels": [{"charges": "+1/-1", "above_valence_band_eV": 3.6, "below_conduction_band_eV": 0.11}]}}}, "agreement": "The functionals r²SCAN, HSE06 and DD-RSH-CAM agree that this defect can turn positive (a donor level), but not on whether it can also turn negative (an acceptor level): in r²SCAN and HSE06 it is stable at a charge of +1 and 0; in DD-RSH-CAM at +1 and −1. A level counts here however deep it is, and needn't dope the crystal. Further charges may be stable in DD-RSH-CAM. The one level that can be compared is (+1/0): r²SCAN and HSE06 make it shallow by the same hydrogen-like model, and differ by under 1% of the gap. These results aren't independent: the hybrids start from r²SCAN's structures and spins, or from each other's, and try no other charge, and r²SCAN takes HSE06's band edges.", "formation_energy_from_the_elements_in_mid_gap": {"about": "The guest comes from its element at 0 K, and any atom that it replaces returns to its own, so no compound limits their chemical potentials. The Fermi level is in the middle of HSE06's gap, and each method has its own lowest charge there. The elements have r²SCAN's structures and magnetic orders in each method, but for weak moments and moves worth under 0.05 eV, and any change that r²SCAN found in a larger supercell is added in each. Unless it's noted otherwise, the r²SCAN and rev-vdW-DF2 values are VASP's, shifted by our DFT code's difference from it on single points in r²SCAN. The HSE06 value comes from the same code and supercells as its levels, with no dispersion forces. The rev-vdW-DF2 value comes from single points in VASP on r²SCAN's structures and spins, at each charge within 0.5 eV of the lowest in r²SCAN. HSE06's and rev-vdW-DF2's formation energies haven't been checked against measurements. HSE06's value rests on elemental La, and a hybrid is poorly suited to a metal with partly filled d bands.", "r²SCAN": {"program": "VASP, shifted towards our DFT code", "charge": 1, "energy_eV": -1.65}, "HSE06": {"program": "our DFT code", "charge": 1, "energy_eV": -1.48, "by_charge_with_fermi_level_at_valence_band_top_eV": {"+1": -2.99}}, "rev-vdW-DF2": {"program": "VASP, shifted towards our DFT code", "charge": 1, "energy_eV": -1.33}, "agreement": {"on_the_sign": "they agree", "spread_eV": 0.32, "spread_as_percent_of_the_mean_size": 22}}, "explaining_quantities": {"about": "These are for the first supercell, and the charges that came out stable, except those whose energy is only an estimate. Each functional relaxes from the last one's structure, and stops once it's predicted to gain under 8 meV more (16 in r²SCAN, after its first step), so distances may be a few hundredths of an Å off its own minimum, or still the last one's. One k-point can split bonds that should be equal, by as much as 6% for a soft centre in a narrow gap, and so a splitting of that size doesn't show a real distortion. A guest's move off its site may be false too. Orbitals are Kohn–Sham ones at the supercell's one k-point, which misses the band edges, and count from that functional's own valence-band top with no correction for the cell's charge, so they aren't transition levels. The nearest atoms needn't all be bonded.", "host_band_edges_on_r²SCAN's_structure_with_the_mean_potentials_aligned": {"r²SCAN": {"valence_band_top_eV": 0.0, "conduction_band_bottom_eV": 2.4}, "HSE06": {"valence_band_top_eV": -0.42, "conduction_band_bottom_eV": 2.62}}, "host_static_permittivity_in_r²SCAN_principal_values": [8.8, 8.8, 8.8], "r²SCAN": {"moments_and_shares": "within VASP's atomic spheres", "nearest_atoms_of_the_replaced_atom_Å": {"S": [2.34, 2.34, 2.34], "Se": [2.42]}, "by_charge": {"+1": {"nearest_atoms_Å": {"S": [2.7, 2.7, 2.7], "Se": [2.89]}, "guest_off_its_site_Å": 0.47, "largest_move_of_a_host_atom_Å": 0.48, "the_cell's_moment_μB": 0, "highest_filled_orbital": {"eV": -0.46, "percent_on_the_guest": 2}, "lowest_empty_orbital": {"eV": 3.1, "percent_on_the_guest": 75}}}}, "HSE06": {"moments_and_shares": "Hirshfeld's and Voronoi's, in our DFT code", "nearest_atoms_of_the_replaced_atom_Å": {"S": [2.34, 2.34, 2.34], "Se": [2.42]}, "by_charge": {"+1": {"nearest_atoms_Å": {"S": [2.69, 2.69, 2.69], "Se": [2.86]}, "guest_off_its_site_Å": 0.42, "largest_move_of_a_host_atom_Å": 0.46, "the_cell's_moment_μB": 0, "highest_filled_orbital": {"eV": -0.49, "percent_on_the_guest": 2}, "lowest_empty_orbital": {"eV": 3.88, "percent_on_the_guest": 38}}}}, "DD-RSH-CAM": {"moments_and_shares": "Hirshfeld's and Voronoi's, in our DFT code", "nearest_atoms_of_the_replaced_atom_Å": {"S": [2.34, 2.34, 2.34], "Se": [2.42]}, "by_charge": {"+1": {"nearest_atoms_Å": {"S": [2.69, 2.69, 2.7], "Se": [2.83]}, "guest_off_its_site_Å": 0.4, "largest_move_of_a_host_atom_Å": 0.46, "the_cell's_moment_μB": 0, "highest_filled_orbital": {"eV": -0.46, "percent_on_the_guest": 2}, "lowest_empty_orbital": {"eV": 4.47, "percent_on_the_guest": 43}}, "-1": {"nearest_atoms_Å": {"S": [2.67, 2.7, 2.72], "Se": [2.9], "Zn": [3.13, 3.14]}, "guest_off_its_site_Å": 0.26, "largest_move_of_a_host_atom_Å": 0.7, "the_cell's_moment_μB": 0, "highest_filled_orbital": {"eV": 2.23, "percent_on_the_guest": 12}, "lowest_empty_orbital": {"eV": 4.72, "percent_on_the_guest": 32}}}}}, "structure": {"host": {"relaxed_in": "r²SCAN", "relaxed_by": "our DFT code", "cell": {"a": 5.459}, "sites": [["Zn", "4e", 0.2564, 0.2564, 0.2564], ["Se", "1a", 0, 0, 0], ["S", "3c", 0, 0.5, 0.5]], "starting_structure": "an ordered model of a disordered alloy, made by putting other elements into a structure from the Materials Project or the Crystallography Open Database and relaxing it with the learned potential PET-OMat"}, "defect_in_r²SCAN": {"supercell_vectors_Å": [[-5.459, -5.459, 5.459], [-5.459, 5.459, 5.459], [-5.459, 0.0, -10.918]], "the_16_nearest_atoms_from_the_guest_by_charge_Å": {"+1": [["S", 1.3, -1.96, 1.31], ["S", 1.27, 1.35, -1.97], ["S", -1.97, 1.33, 1.28], ["Se", -1.68, -1.64, -1.68], ["Zn", 2.5, -0.3, 2.51], ["Zn", 2.5, 2.53, -0.32], ["Zn", -0.34, 2.53, 2.51], ["Zn", 2.44, -0.26, -3.17], ["S", 3.72, 1.08, 1.07], ["S", 1.03, 1.07, 3.74], ["S", 1.03, 3.75, 1.05], ["Zn", -3.2, -0.28, 2.44], ["Zn", 2.47, -3.21, -0.28], ["Zn", -0.29, -3.2, 2.48], ["Zn", -3.22, 2.51, -0.32], ["Zn", -0.34, 2.51, -3.22]]}}}, "notes": {"on all the methods": ["Charges from +1 to −3 were calculated, in a supercell of 48 atoms whose images lie 9.5 Å apart. There, at one mean-value k-point, away from Γ, VASP relaxed 47 defect structures with PBEsol, and then, with r²SCAN, the best at each charge that the defect held. A relaxation stops, often at its first step in the second functional, once it is predicted to gain under 4 meV more in the first or 8 meV in the second (16 after its first step), and that gain is counted. One that runs out of steps may have up to 50 meV left. The size correction (after Kumagai and Oba) uses a static permittivity of 8.8. Of the structures in PBEsol, 20 began from random distortions, at charges of +1, 0 and −1. Where PBEsol left other forms near the best there, the lowest few were relaxed in r²SCAN too. Last, five in PBEsol began from the best structure of a nearby charge. That stage found no clearly lower state that is counted. Since the first supercell's size can decide between close structures, one more of them, at a charge of +1, was relaxed in r²SCAN in a larger one too. No clearly lower state came of that.", "Only the nearest neighbours are listed, so longer bonds may be left out.", "Every value leaves out spin–orbit coupling, which in r²SCAN narrows the host's gap by 0.05 eV (2%).", "The host was relaxed with its symmetry kept. On a coarser k-mesh that both codes took, VASP's gap with the supercell's PAW files differs from our DFT code's in HSE06 by −0.020 eV (−0.7%), and in DD-RSH-CAM by −0.018 eV (−0.5%).", "DD-RSH-CAM's share of exact exchange comes from the electronic permittivity in r²SCAN, and wasn't made self-consistent. Fitted to the screening in the random-phase approximation on r²SCAN's bands, its inverse range is 1.28 Å⁻¹.", "The search can still miss a lower structure. In 91 settled defects of a random sample, twelve further random starting structures at each charge that they held lowered the least energy at some Fermi level by over 0.1 eV in 11, in r²SCAN's first supercell. The median of those falls was 0.4 eV (17% of the gap), and the largest 1.9 eV. Counting unstable charges too, 27 of 424 states fell by over 0.1 eV. This record's values include no such further random structures.", "To scale any error here, 0.1 eV is 3.3% of this crystal's gap in HSE06. The tests and other runs of ours that the methods' notes cite mostly used earlier builds of the programs."], "on r²SCAN": ["Aligned by the mean electrostatic potential, HSE06's valence-band top lies 0.42 eV below r²SCAN's, and its conduction-band bottom 0.22 eV above r²SCAN's, whose gap is 2.40 eV with the supercell's settings. Unless it is said below, a deep level stays put while those edges move, so its depth changes by that edge's shift.", "With r²SCAN, VASP also relaxed the states that are stable or nearly so in a larger supercell, of 96 atoms whose images lie 13.4 Å apart, and corrected them likewise. That changed their energies by −0.02 eV at +1, −0.07 eV at 0 and +0.04 eV at −1. The results include those changes, while the structures are the first cell's. Any other charge takes the change of the nearest one that was repeated. Counting from the valence-band top, the first cell alone gave (+1/0) shallow, about 0.034 eV from the conduction-band bottom by a hydrogen-like model.", "The level (+1/0) is shallow: no deeper state of its electron was found by a search that began in PBEsol, and a hydrogen-like model with a calculated band mass of 0.19 free-electron masses binds it by roughly 0.034 eV. No negative state was found to be stable in the gap (though the crossing (+1/−1) lies only 0.02 eV inside the conduction band).", "At a charge of +1, it has 3 S at 2.70 Å and 1 Se at 2.89 Å, where Zn had 3 S at 2.34 Å and 1 Se at 2.42 Å, and lies 0.5 Å off the site.", "At a charge of −1 it or the atoms near it can rearrange, but the best such structure that was found misses being stable by 0.08 eV where it comes nearest: it has 3 S at 2.73 to 2.76 Å, 1 Se at 2.91 Å and 2 Zn at 3.11 to 3.15 Å, where Zn had 3 S at 2.34 Å and 1 Se at 2.42 Å, and 2 Zn atoms have moved 0.7 Å towards the defect's site.", "These energies put the crystal 8 meV per atom above its competing phases of other formulas, which is within the functional's error, so it is taken as level with them, which narrows the chemical potentials' range or fixes them.", "Where La has a partly filled d or f shell, its levels are less sure, since r²SCAN misplaces such a shell.", "With the Fermi level at the valence-band top, the formation energy is 10.38 eV at a charge of −2 and 13.87 eV at −3. By these runs those charges are never stable, and in a larger cell the defect may not keep them.", "The supercell's shape and volume were held, and the strain around this La reaches its images, so the formation energies may be too high or too low.", "HSE06 often makes so wide a gap too narrow, by a few tenths of an eV or, in the widest, by over 2 eV, so levels may lie further from one edge or both than is given, and one just inside the true gap may be missed. The edges' error also passes into the formation energies of charged states, and of those with a shallow or localised carrier.", "The chemical potentials rest on energies at 0 K in r²SCAN, by our DFT code, of the elements, the host and any competing phases, each relaxed within its symmetry and searched for lower magnetic states in small cells. Those phases were picked from lists of known and predicted crystals by earlier calculations and learned potentials' estimates, so one may have been missed. Unmeasured cells that seem to be only the host with a little of the guest weren't counted.", "The potentials depend on a compound of which our lists have no measured structure. If it isn't really so stable, the defect would usually cost less."], "on HSE06": ["Our DFT code then relaxed the perfect cell and five of the defect's structures in HSE06, on the same lattice. The perfect cell's atoms hardly moved. The valence-band top and the gap of 3.03 eV are HSE06's by our DFT code for the crystal's own cell, whose atoms were relaxed likewise, but on a k-mesh and with its symmetry kept. That hardly changed the gap.", "At each structure's end our DFT code searched for a lower electronic state, with the net spin free. The atoms were held in that search, so it can miss a state that is lower only once they have moved. For the states that count it found none more than 0.03 eV lower.", "With r²SCAN, VASP also relaxed the states that are stable or nearly so in a larger supercell, of 96 atoms whose images lie 13.4 Å apart, and corrected them likewise. That changed their energies by −0.02 eV at +1, −0.07 eV at 0 and +0.04 eV at −1. HSE06 wasn't run in that cell, and its energies at those charges are given the same changes. Any other charge takes the change of the nearest one that was repeated.", "As the Fermi level rises through the gap, the defect's charge goes from +1 to 0. (+1/0) is shallow: no deeper state of its electron was found, and a hydrogen-like model with a calculated band mass of 0.19 free-electron masses binds it by roughly 0.034 eV. No negative state was found to be stable in the gap (though the crossing (+1/−1) lies only 0.10 eV inside the conduction band).", "Counting from the valence-band top, the study from r²SCAN's energies, in the same gap, has (+1/0) shallow, about 0.034 eV from the conduction-band bottom by a hydrogen-like model.", "At a charge of +1, it has 3 S at 2.69 Å and 1 Se at 2.86 Å, where Zn had 3 S at 2.34 Å and 1 Se at 2.42 Å, and lies 0.4 Å off the site.", "At a charge of −1 it can rearrange, but the best such structure that was found misses being stable by 0.24 eV where it comes nearest: it has 3 S at 2.71 to 2.74 Å, 1 Se at 2.90 Å and 2 Zn at 3.12 Å, where Zn had 3 S at 2.34 Å and 1 Se at 2.42 Å, and 2 Zn atoms have moved 0.7 Å towards the defect's site.", "The defect's own relaxation in HSE06 gained 0.02 eV at +1, 0.02 eV at 0, 0.03 eV at −1, 0.03 eV at −2 and 0.03 eV at −3.", "Where La has a partly filled d or f shell, its levels are less sure, since its starting structures and spins come from semilocal functionals, and a hybrid too can misplace such a shell.", "A shallow level's depth isn't the hybrid's own, since the model takes the mass and permittivity that the study in r²SCAN used. HSE06 often makes so wide a gap too narrow, by a few tenths of an eV or, in the widest, by over 2 eV, so levels may lie further from one edge or both than is given, and one just inside the true gap may be missed."], "on DD-RSH-CAM": ["Our DFT code then relaxed the perfect cell and five of the defect's structures in DD-RSH-CAM, on the same lattice. The perfect cell's atoms hardly moved. The valence-band top and the gap of 3.71 eV are DD-RSH-CAM's by our DFT code for the crystal's own cell, whose atoms were relaxed likewise, but on a k-mesh and with its symmetry kept. That widened the gap by 0.01 eV. DD-RSH-CAM's share of exact exchange falls from 100% at short range to 18% at long range, which is the inverse of the crystal's electronic permittivity, and is half way between at 0.4 Å.", "At each structure's end our DFT code searched for a lower electronic state, with the net spin free. The atoms were held in that search, so it can miss a state that is lower only once they have moved. For the states that count it found none more than 0.03 eV lower.", "With r²SCAN, VASP also relaxed the states that are stable or nearly so in a larger supercell, of 96 atoms whose images lie 13.4 Å apart, and corrected them likewise. That changed their energies by −0.02 eV at +1, −0.07 eV at 0 and +0.04 eV at −1. DD-RSH-CAM wasn't run in that cell, and its energies at those charges are given the same changes. Any other charge takes the change of the nearest one that was repeated.", "As the Fermi level rises through the gap, the defect's charge goes from +1 to −1. (+1/−1) lies 3.60 eV above the valence-band top and 0.11 eV below the conduction-band bottom. It takes more than one electron at once, but there the charge 0 lies 0.00 eV higher, so near that a negative U isn't shown.", "Counting from the valence-band top, the study from r²SCAN's energies, in HSE06's gap of 3.0 eV, has (+1/0) shallow, about 0.034 eV from the conduction-band bottom by a hydrogen-like model.", "At a charge of +1, it has 3 S at 2.69 Å and 1 Se at 2.83 Å, where Zn had 3 S at 2.34 Å and 1 Se at 2.42 Å, and lies 0.4 Å off the site. At a charge of −1, it has 3 S at 2.67 to 2.72 Å, 1 Se at 2.90 Å and 2 Zn at 3.14 Å, where Zn had 3 S at 2.34 Å and 1 Se at 2.42 Å, and lies 0.3 Å off the site.", "The defect's own relaxation in DD-RSH-CAM gained 0.02 eV at +1, 0.04 eV at 0, 0.06 eV at −1, 0.07 eV at −2 and 0.13 eV at −3.", "Where La has a partly filled d or f shell, its levels are less sure, since its starting structures and spins come from semilocal functionals, and a hybrid too can misplace such a shell.", "The level (+1/−1) lies so near the conduction-band bottom that the charge −1 may not be stable.", "This La has its usual valence at a charge of +1, so at −1 the last electrons may be trapped on the host's atoms beside it."]}, "run_times": ["HSE06 single point, with a search for lower states, in our DFT code (48 atoms): 111 s on 8 vCPUs (AMD EPYC).", "HSE06 relaxation, with a search for lower states, in our DFT code, 6 runs (48 atoms): 55 to 358 s each on 8 vCPUs (AMD EPYC).", "HSE06 band edges of the host in our DFT code (8 atoms): 5 s on 16 vCPUs (AMD EPYC).", "HSE06 relaxation of the host's own cell in our DFT code (8 atoms): 12 s on 8 vCPUs (AMD EPYC).", "HSE06 band edges of the host in our DFT code (8 atoms): 9 s on 8 vCPUs (AMD EPYC).", "DD-RSH-CAM single point, with a search for lower states, in our DFT code (48 atoms): 128 s on 8 vCPUs (AMD EPYC).", "DD-RSH-CAM relaxation, with a search for lower states, in our DFT code, 7 runs (48 atoms): 63 to 1,514 s each on 8 vCPUs (AMD EPYC, Intel Xeon).", "DD-RSH-CAM band edges of the host in our DFT code (8 atoms): 8 s on 16 vCPUs (AMD EPYC).", "DD-RSH-CAM relaxation of the host's own cell in our DFT code (8 atoms): 11 s on 8 vCPUs (AMD EPYC).", "DD-RSH-CAM band edges of the host in our DFT code (8 atoms): 12 s on 8 vCPUs (AMD EPYC).", "HSE06 single point of a reference in our DFT code, 2 runs (2 to 4 atoms): 15 to 62 s each on 8 vCPUs (AMD EPYC).", "r²SCAN single point, with a search for lower states, in our DFT code, 2 runs (48 atoms): 29 to 54 s each on 8 vCPUs (AMD EPYC, Intel Xeon).", "r²SCAN single point of a reference in our DFT code, 2 runs (2 to 4 atoms): 4 to 6 s each on 8 vCPUs (AMD EPYC)."]}